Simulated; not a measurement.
{"formula": "BaZr4Te8", "space_group": "R-3m", "property": "optical response and colour of a metal", "method": {"name": "r²SCAN+rVV10", "program": "dft", "known_error": "In our tests on 21 metals, its reflectance near 633 nm missed the measured one by 4 percentage points in the median, but by 19 to 28 in copper, TiN and AuAl₂, and in an earlier test by 38 in VN."}, "notes": ["The spectrum is that of independent particles, without local fields or spin–orbit coupling. The free electrons' damping isn't calculated, but taken as 0.1 eV. The transitions between bands are smeared by 0.1 eV, and their lifetimes, which would smooth peaks and dips, are left out.", "A reflectance is a flat surface's at normal incidence, and the colour is that of its mirror reflection in daylight. They and ε are means over polarisations. The film is free-standing and has that mean ε, and the sunlight is AM1.5G. The sphere is far smaller than the wavelength, and a value for a range is a mean over photon energy. The dip is the lowest clear local minimum from 390 to 750 nm, and its place is only rough.", "The lowest plasmon is taken as the first energy at which ε₁ rises through zero with an ε₂ under 2, or under 5 if that zero is sharp. The strongest peak of energy loss can lie far higher. Over 8 eV ε₁ often grazes zero, so the plasmon can be many eV wide, and another zero could have counted. Its energy hasn't been tested against measurement."], "values": {"unscreened_plasma_energy_of_free_electrons_eV": 2.59, "least_unscreened_plasma_energy_over_polarisations_eV": 0.63, "polarisation_of_plasmon_and_onset": "across c", "lowest_plasmon_eV": 15.27, "interband_onset_eV": null, "reflectance_percent": {"450 nm": 22, "550 nm": 19, "633 nm": 32, "650 nm": 34}, "permittivity_at_633_nm": {"ε1": 2.6, "ε2": 4.5}, "dip_in_reflectance": {"wavelength_nm": 530, "reflectance_percent": 18}, "interband_ε2": {"0.5 eV": 1.4, "0.75 eV": 2.8, "1 eV": 7.4, "1.25 eV": 8.0, "1.5 eV": 11, "2 eV": 4.1, "3 eV": 3.9, "5 eV": 9.8}, "colour_CIELAB": {"L*": 54, "a*": 13, "b*": 0, "C*": 13}, "sunlight_absorbed_by_an_opaque_piece_percent": 67, "daylight_through_a_10_nm_film_percent": 71, "width_of_hyperbolic_range_eV": 0.39, "absorption_of_a_small_sphere_in_water_um2_per_um3": {"400 to 700 nm": 14, "700 to 1350 nm": 7.4}, "mean_interband_ε2_from_800_to_2500_nm": 6.2}, "structure": {"cell": {"a": 8.047, "c": 24.939}, "sites": [["Ba", "3a", 0, 0, 0], ["Zr", "3b", 0, 0, 0.5], ["Zr", "9d", 0.5, 0, 0.5], ["Te", "6c", 0, 0, 0.2375], ["Te", "18h", 0.1631, 0.8369, 0.5708]], "relaxed_in": "r²SCAN+rVV10", "starting_structure": "a calculated one from the Alexandria database"}, "ground_state": {"method": "r²SCAN+rVV10", "program": "dft", "energy_above_hull_meV_per_atom": 39, "magnetic_order": "none"}, "notes_on_the_results": {"notes": ["The free electrons' plasma energy is 2.59 eV (3.1 across c and 0.6 along c). The plasmon is given for light polarised across c, where the crystal conducts best. That polarisation's ε₁ first rises through zero at 0.76 eV, but with an ε₂ of 6.6 that is too damped to count as a plasmon. The lowest zero that is sharp, or has little loss, is the plasmon at 15.27 eV.", "Up to 8 eV, the mean ε₂ of the transitions between bands has local peaks of 11 at 1.4 eV and 10 at 4.3 eV. For light polarised across c, the ε₂ of the transitions between bands is already over 1 at 0.3 eV, the lowest energy that is looked at, so no onset is given. A clear window, in which it stays under 1 just above the plasmon, is looked for only where the plasmon lies under 5 eV.", "At 633 nm, by axis, ε is −0.66 + 4.6i across c and 9.1 + 4.3i along c. Depending on the polarisation, it reflects 33% across c and 28% along c, a contrast of 5 points.", "Between 0.5 and 5 eV, a small sphere of it in water absorbs with its most prominent peak at 1.92 eV, where its cross-section for each volume is 24 μm² per μm³ and ε is −1.0 + 4.9i for the polarisation that absorbs most. By 5 eV that cross-section has risen further, to 44. The sphere's plasmon needs ε₁ near −3.5 and a small ε₂.", "From 0.3 eV, the lowest energy that is looked at, to 0.69 eV the crystal is hyperbolic: ε₁ is negative for one polarisation and positive for another, and in both larger in size than ε₂. The loss matters least at 0.52 eV, where ε is −28 + 8.3i across c and 6.6 + 0.63i along c. Its upper end is set by the negative ε₁, and just beyond it ε is −4.6 + 4.9i across c."]}, "run_times": {"this_property": ["r²SCAN+rVV10 single point with independent-particle optics (13 atoms, 196 k-points, 243 bands, k·p interpolation between the k-points): 75 s on 16 vCPUs (AMD EPYC)."]}}